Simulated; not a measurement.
{"formula": "LaRu2GeAs", "space_group": "I4mm", "property": "Mössbauer parameters", "of": {"nucleus": "99Ru"}, "method": {"name": "r²SCAN", "program": "dft", "known_error": "In our tests its isomer shifts missed 11 measured ones by 0.06 mm/s on average, of a range of 1.9."}, "notes": ["The parameters are for atoms at rest. Velocities are for the γ ray of 89.4 keV. The coupling is eQVzz, for the excited level's tabulated quadrupole moment Q of +231 mb (Stone, IAEA, INDC(NDS)-0833, 2021).", "The isomer shift is against Ru metal, from the density at the nucleus by a straight line that is fitted to the measured shifts of 11 sites. Four of those are complex ions, which we calculated in salts of our own choice. We haven't compared this nucleus's calculated couplings with measured ones.", "Where the asymmetry is near 1, the signs and Vzz's axis say little."], "structure": {"cell": {"a": 4.259, "c": 10.324}, "sites": [["La", "2a", 0, 0, 0], ["Ru", "4b", 0, 0.5, 0.2472], ["Ge", "2a", 0, 0, 0.3626], ["As", "2a", 0, 0, 0.6337]], "relaxed_in": "r²SCAN", "starting_structure": "a calculated one from the Open Quantum Materials Database"}, "values": {"sites": {"Ru": {"isomer_shift_mm_per_s": -0.52, "quadrupole_coupling_mm_per_s": 0.09, "Vzz_1e21_V_per_m2": 1.2, "asymmetry": 0.83, "Vzz_axis": "along c"}}}, "ground_state": {"method": "r²SCAN", "program": "dft", "energy_above_hull_meV_per_atom": 15, "magnetic_order": "none"}, "notes_on_the_results": {"notes": ["By Löwdin's projections, Ru's d orbitals hold 7.51 electrons, and dxy + dx²−y² − (dxz + dyz)/2 − dz² is −0.20, with z along the axis of Vzz. These counts move charge from anions to cations, so they compare only between sites with like neighbours, and to about 0.03 electron. A positive imbalance makes Vzz more positive, but uneven p orbitals, which aren't counted, often outweigh it."]}, "run_times": {"this_property": ["r²SCAN single point with electric field gradients, 2 runs (5 atoms): 28 s (2,025 k-points) and 59 s (4,608 k-points) on 4 vCPUs (AMD EPYC).", "r²SCAN single point (5 atoms, 972 k-points): 23 s on 4 vCPUs (AMD EPYC).", "Together these used 7.3 vCPU-minutes."]}}